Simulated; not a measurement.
{"formula": "Rh5Sn", "space_group": "C2/m", "property": "optical response and colour of a metal", "method": {"name": "r²SCAN", "program": "dft", "known_error": "In our tests on 21 metals, its reflectance near 633 nm missed the measured one by 4 percentage points in the median, but by 19 to 28 in copper, TiN and AuAl₂, and in an earlier test by 38 in VN."}, "notes": ["The spectrum is that of independent particles, without local fields or spin–orbit coupling. The free electrons' damping isn't calculated, but taken as 0.1 eV. The transitions between bands are smeared by 0.1 eV, and their lifetimes, which would smooth peaks and dips, are left out.", "A reflectance is a flat surface's at normal incidence, and the colour is that of its mirror reflection in daylight. They and ε are means over polarisations. The film is free-standing and has that mean ε, and the sunlight is AM1.5G. The sphere is far smaller than the wavelength, and a value for a range is a mean over photon energy.", "The lowest plasmon is taken as the first energy at which ε₁ rises through zero with an ε₂ under 2, or under 5 if that zero is sharp. The strongest peak of energy loss can lie far higher. Over 8 eV ε₁ often grazes zero, so the plasmon can be many eV wide, and another zero could have counted. Its energy hasn't been tested against measurement."], "caution": "The crystal's structure or ground state is in some doubt; see the notes after the results.", "values": {"unscreened_plasma_energy_of_free_electrons_eV": 4.19, "least_unscreened_plasma_energy_over_polarisations_eV": 3.47, "polarisation_of_plasmon_and_onset": "in the direction in which the crystal conducts best", "lowest_plasmon_eV": 21.36, "interband_onset_eV": null, "reflectance_percent": {"450 nm": 67, "550 nm": 71, "633 nm": 74, "650 nm": 74}, "permittivity_at_633_nm": {"ε1": -20, "ε2": 28}, "interband_ε2": {"0.5 eV": 174, "0.75 eV": 103, "1 eV": 78, "1.25 eV": 55, "1.5 eV": 44, "2 eV": 27, "3 eV": 14, "5 eV": 6.0}, "plasmonic_quality_−ε1/ε2_at_633_nm": 0.71, "colour_CIELAB": {"L*": 87, "a*": 1, "b*": 3, "C*": 3}, "sunlight_absorbed_by_an_opaque_piece_percent": 26, "daylight_through_a_10_nm_film_percent": 16, "width_of_hyperbolic_range_eV": 0.0, "absorption_of_a_small_sphere_in_water_um2_per_um3": {"400 to 700 nm": 11, "700 to 1350 nm": 2.5}, "mean_interband_ε2_from_800_to_2500_nm": 82}, "structure": {"cell": {"a": 8.659, "b": 3.901, "c": 5.48, "beta": 108.24}, "sites": [["Rh", "2a", 0, 0, 0], ["Rh", "4i", 0.3297, 0, 0.1581], ["Rh", "4i", 0.3317, 0, 0.6743], ["Sn", "2c", 0, 0, 0.5]], "relaxed_in": "r²SCAN", "starting_structure": "a calculated one from the Alexandria database"}, "ground_state": {"method": "r²SCAN", "program": "dft", "energy_above_hull_meV_per_atom": 54, "magnetic_order": "none"}, "notes_on_the_results": {"notes": ["The free electrons' plasma energy is 4.19 eV (4.7 at 8° from c, 4.3 along b and 3.5 nearly perpendicular to the bc plane). The plasmon is given for light polarised in the direction in which the crystal conducts best. That polarisation's ε₁ first rises through zero at 9.83 eV, but with an ε₂ of 2.8 that is too damped to count as a plasmon. With such a loss a zero counts only if its width is under a fifth of its energy, and this one's width is more than that energy. The lowest zero that is sharp, or has little loss, is the plasmon at 21.36 eV.", "For light polarised in the direction in which the crystal conducts best, the ε₂ of the transitions between bands is already over 1 at 0.3 eV, the lowest energy that is looked at, so no onset is given. A clear window, in which it stays under 1 just above the plasmon, is looked for only where the plasmon lies under 5 eV.", "At 633 nm, depending on the polarisation, the reflectance runs from 70 to 76%, a contrast of 7 points by the unrounded values.", "The absorption of a small sphere of it in water has no strong, clear peak between 0.5 and 5 eV, but rises to 88 μm² per μm³ by 5 eV. The sphere's plasmon needs ε₁ near −3.5 and a small ε₂.", "The remaining notes are on the crystal's structure and ground state.", "Another structure of this formula, one from Alexandria in space group Cmmm, lies 18 meV per atom below the crystal."]}, "run_times": {"this_property": ["r²SCAN single point with independent-particle optics (6 atoms, 810 k-points, 104 bands, k·p interpolation between the k-points): 2.7 min on 4 vCPUs (Intel Xeon)."]}}